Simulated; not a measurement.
{"formula": "Pb2InNpBr8", "space_group": "P2/m", "property": "Bader charges", "method": {"name": "r²SCAN+U (U = 1 eV on Np), with Bader's analysis of the density", "program": "our DFT code", "known_error": "In our tests on over 100 crystals, our DFT code's and VASP's mean charges of an element differed by 0.01 e in the median, and by about 0.3 e at most, in perchlorates, where our DFT code's match a calculation with all the electrons."}, "notes": ["Sites are numbered by element in the order of the structure's list, and are given only where an element's atoms differ by 0.05 e or more.", "A Bader charge is not an oxidation state: in a salt it's usually smaller, and in an alloy it also counts how the atoms share the space.", "Our own script averages the atoms' charges, and gives any maximum of the density on a bond between two like atoms of a non-metal or metalloid to those atoms.", "The values leave out spin–orbit coupling.", "The remaining notes are on the crystal's structure and ground state.", "The ground state's moments on neptunium are the spins alone, without the orbital moments that spin–orbit coupling brings. The real moments on neptunium, and their order, may be quite different, or they may vanish.", "With spin–orbit coupling a gap in r²SCAN+U is usually too narrow, so it needn't be nearer the real one than the gap without.", "r²SCAN+U can choose the wrong magnetic order, or give one to a crystal that really has none."], "caution": "The crystal's structure or ground state is in some doubt; see the notes after the results.", "values": {"mean_charges_e": {"Pb": 1.24, "In": 0.76, "Np": 2.0, "Br": -0.66}, "charges_of_unlike_sites_e": {"Br1": -0.61, "Br2": -0.67, "Br3": -0.67}, "mean_basin_volumes_Å3": {"Pb": 26.5, "In": 31.4, "Np": 22.4, "Br": 42.1}}, "structure": {"cell": {"a": 6.947, "b": 9.2, "c": 7.166, "beta": 90.71}, "sites": [["Pb", "2i", 0, 0.2454, 0], ["In", "1g", 0.5, 0, 0.5], ["Np", "1h", 0.5, 0.5, 0.5], ["Br", "2m", 0.2353, 0, 0.8656], ["Br", "2n", 0.2575, 0.5, 0.8333], ["Br", "4o", 0.25, 0.2746, 0.3503]], "relaxed_in": "r²SCAN+U (U = 1 eV on Np)", "starting_structure": "a calculated one from the Alexandria database"}, "ground_state": {"method": "r²SCAN+U", "program": "our DFT code", "energy_above_hull_meV_per_atom": 46, "magnetic_order": "ferromagnetic", "kind_of_order_is_decided_in_this_method": false}, "notes_on_the_results": {"notes": ["The basins leave out 3% of the cell, where the density is under 0.001 electrons per bohr³.", "The remaining notes are on the crystal's structure and ground state.", "The magnetic order is undecided, since the lowest states are too close to rank with confidence.", "The gap depends on the order: in r²SCAN+U and on the same k-points, another state, with opposed spins and no net moment, has a gap that is 0.07 eV wider."]}, "run_times": {"this_property": ["Our DFT code, r²SCAN+U single point with Bader charges (12 atoms, 96 k-points, spin-polarised): 61 s on 16 vCPUs (Intel Xeon)."]}}